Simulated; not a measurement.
{"formula": "Sr5PbBr12", "space_group": "C2/m", "property": "Bader charges", "method": {"name": "r²SCAN+rVV10, with Bader's analysis of the density", "program": "our DFT code", "known_error": "In our tests on over 100 crystals, our DFT code's and VASP's mean charges of an element differed by 0.01 e in the median, and by about 0.3 e at most, in perchlorates, where our DFT code's match a calculation with all the electrons."}, "notes": ["Sites are numbered by element in the order of the structure's list, and are given only where an element's atoms differ by 0.05 e or more.", "A Bader charge is not an oxidation state: in a salt it's usually smaller, and in an alloy it also counts how the atoms share the space.", "Our own script averages the atoms' charges, and gives any maximum of the density on a bond between two like atoms of a non-metal or metalloid to those atoms.", "The values leave out spin–orbit coupling.", "The remaining notes are on the crystal's structure and ground state.", "Without spin–orbit coupling, the gap in r²SCAN+rVV10 of a halide of Tl or Pb is typically about 10% too narrow.", "With spin–orbit coupling a gap in r²SCAN+rVV10 is usually too narrow, so it needn't be nearer the real one than the gap without."], "structure": {"cell": {"a": 7.884, "b": 13.655, "c": 12.348, "beta": 102.29}, "sites": [["Sr", "2a", 0, 0, 0], ["Sr", "4g", 0, 0.3335, 0], ["Sr", "4h", 0, 0.1667, 0.5], ["Pb", "2d", 0, 0.5, 0.5], ["Br", "4i", 0.2108, 0, 0.6286], ["Br", "4i", 0.3759, 0, 0.1284], ["Br", "8j", 0.1236, 0.1668, 0.8712], ["Br", "8j", 0.2089, 0.334, 0.6285]], "relaxed_in": "r²SCAN+rVV10", "starting_structure": "a calculated one from the Alexandria database"}, "values": {"mean_charges_e": {"Sr": 1.59, "Pb": 1.21, "Br": -0.76}, "charges_of_unlike_sites_e": {"Br1": -0.73, "Br2": -0.79, "Br3": -0.8, "Br4": -0.73}, "mean_basin_volumes_Å3": {"Sr": 19.8, "Pb": 25.5, "Br": 42.8}}, "ground_state": {"method": "r²SCAN+rVV10", "program": "our DFT code", "energy_above_hull_meV_per_atom": 55, "magnetic_order": "none"}, "run_times": {"this_property": ["Our DFT code, r²SCAN+rVV10 single point with Bader charges (18 atoms, 63 k-points): 23 s on 16 vCPUs (Intel Xeon)."]}}